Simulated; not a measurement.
{"material": "amorphous SiO₂/largely crystalline HfO₂ with an oxide layer of 75% Al and 25% Y", "family": "dipole layers between amorphous silica and largely crystalline hafnia", "design": {"dopant": "Al", "codopant": "Y", "share": 25}, "added_cations_1e14_per_cm2": {"Al": 5.44, "Y": 1.81}, "method": "Learned potentials made this structure. NEP89 quenched the two films, and PET-MAD relaxed them, and then, with every mass set to 25 u, melted the middle of the stack at 5000 K, held it at 3200 K for 4.5 ps, cooled it to 1400 K in 9 ps and then to 100 K, and relaxed it. r²SCAN at 500 eV (PAW, Γ point, dipole correction) then relaxed it for up to 12 steps, towards 0.12 eV/Å. Atoms tagged 0 stayed where the potentials put them, and those tagged 2 moved as one body. The undoped stacks' and crystalline oxides' values were calculated beforehand in the DFT code, with the same PAW files. A threshold shift is the vacuum step of a blank, which is the same stack with a layer of HfO₂, less this stack's.", "check_against_measurements": "This method missed its check: for six elements, differences between mean shifts were 0.32 V off, where 0.25 was allowed and predicting no change gives 0.44. That supports a large change's direction, and not its size. The other quantities are unchecked. Measured with Al alone, in other stacks: +40 mV for each 10¹⁴/cm² (Suarez-Segovia et al., IEEE Electron Device Letters), and +0.12 V for 0.56 nm of its oxide (Zheng et al., IEEE Transactions on Electron Devices, 2022). Measured with Y alone, in other stacks: −0.14 V for 0.1 nm of its oxide, and −0.22 V for 0.7 nm (Zheng et al., IEEE Transactions on Electron Devices, 2022).", "limits": "There is no silicon channel, gate metal or fixed charge, and the layer was put at the interface by hand. The potentials have no explicit long-range electrostatics. PET-MAD's energies favour large dipoles more than r²SCAN's do, so it probably exaggerates differences between layers. The slab's free faces can set its gap. The melt's height is fixed by an assumed volume for each oxide, which the added thickness mostly repeats.", "note": "This is one small glass. Its step scatters from glass to glass by 0.6 to 1.2 V, depending on the layer, so only the mean of many is a prediction. A state's shares are as the DFT code divides it among the atoms, and another division would give other shares.", "zero_of_the_shifts": "The blank only adds HfO₂ to HfO₂, which should shift nothing, yet its vacuum step lies 0.26 ± 0.05 V from that of the stack with no layer, for an unknown cause. So the zero of these shifts is unsure by about that much, and those from the blank were mostly more negative than the measured ones. This layer's mean shift is negative from the blank and positive from the stack with no layer, so the calculation doesn't show which way it moves a threshold.", "threshold_shift_of_all_cells_V": {"mean": -0.074, "standard_error": 0.081, "cells": 128, "mean_from_the_stack_with_no_layer": 0.19}, "r2SCAN": {"vacuum_step_hafnia_less_silica_eV": -1.704, "slab_gap_eV": 4.189, "highest_filled_state_shares": {"Si": 0.0, "O": 0.94, "Hf": 0.01, "Al": 0.04, "Y": 0.0}, "lowest_empty_state_shares": {"Si": 0.0, "O": 0.4, "Hf": 0.6, "Al": 0.0, "Y": 0.0}, "threshold_shift_V": -0.601, "largest_force_left_eV_per_angstrom": 0.045, "dopants": {"Al": {"effective_coordination_number": 4.14, "oxygen_bond_angstrom": 1.786, "share_of_its_oxygens_on_Si": 0.55, "share_of_its_oxygens_on_Hf": 0.45}, "Y": {"effective_coordination_number": 5.44, "oxygen_bond_angstrom": 2.28, "share_of_its_oxygens_on_Si": 0.7, "share_of_its_oxygens_on_Hf": 0.5}}, "Si_O_Si_bridges": 39, "oxygens_on_one_Si": 18, "O_O_bonds": 0}, "structure_from_the_learned_potentials": {"cell_angstrom": [10.5, 10.5, 29.0], "elements": "Si O Si Si Si O O Si O O Si O O O O O Si O Si O O O O Si O Si Si O O O O Si O O O Si Si Si O O O Si Si Si Si O Si O O O O O O Si O O Si O O O O O O O O O Si O O Si O O Hf Hf O O O O Hf O Hf O O O O O O O Hf O O O O Hf Hf O O O Hf Hf O O Hf Hf O O O Hf O O O O O O O Hf Hf O Hf O O O O O O O O Hf O Hf O Hf Hf O O Hf O Hf O Hf O Hf Hf O O O Al O O Al Al O O Al Al Y O Y O O O O Al O", "tags": "00010100000110000111010101100011010000111011011010101100001101001110101121222121112211121121222212212221221122112221221111221112121121122122111111111111111111111111", "positions_angstrom": [[4.517, 4.554, 6.382], [3.075, 4.313, 7.075], [4.161, 9.939, 6.399], [8.31, 8.864, 10.347], [8.043, 7.101, 6.465], [4.38, 0.592, 10.417], [4.951, 3.144, 5.725], [3.866, 0.668, 8.88], [1.1, 3.578, 8.742], [8.564, 9.489, 8.83], [5.426, 1.963, 6.742], [1.498, 7.488, 11.859], [8.222, 2.763, 13.8], [9.339, 2.092, 8.47], [1.422, 2.11, 6.635], [8.844, 5.83, 5.868], [1.598, 0.598, 7.215], [6.716, 8.416, 10.303], [4.625, 1.163, 11.93], [8.366, 9.676, 11.731], [9.036, 8.365, 6.526], [1.894, 4.24, 11.414], [6.899, 2.22, 7.308], [5.729, 3.853, 15.483], [2.257, 0.732, 8.694], [5.599, 7.435, 10.962], [10.398, 7.225, 11.932], [7.51, 6.721, 7.962], [4.508, 1.939, 8.096], [8.569, 0.456, 6.573], [2.582, 4.085, 13.901], [7.781, 7.182, 16.553], [5.689, 4.797, 7.489], [4.452, 4.757, 12.132], [2.621, 10.382, 6.18], [6.006, 6.187, 8.261], [9.541, 4.578, 6.584], [8.461, 1.982, 7.089], [0.172, 2.864, 12.862], [5.605, 6.217, 9.85], [9.49, 7.648, 10.65], [9.264, 9.726, 7.363], [3.161, 3.862, 12.418], [0.358, 4.088, 11.815], [1.624, 3.633, 7.189], [10.082, 1.788, 15.365], [9.799, 2.891, 14.204], [5.227, 0.574, 5.927], [4.073, 7.987, 11.376], [0.638, 4.596, 6.324], [3.412, 2.577, 19.749], [5.017, 7.252, 7.54], [10.289, 5.561, 12.406], [2.945, 7.848, 12.625], [9.304, 4.631, 8.217], [4.519, 5.859, 5.391], [5.155, 7.275, 5.914], [0.322, 10.137, 7.408], [7.185, 8.57, 15.953], [2.443, 8.989, 13.723], [6.736, 7.377, 5.53], [8.627, 6.456, 15.427], [4.384, 8.617, 5.492], [4.37, 9.854, 8.039], [3.19, 7.475, 17.378], [9.814, 3.701, 10.652], [6.882, 1.79, 13.542], [8.979, 3.137, 6.067], [5.467, 3.295, 18.501], [10.008, 3.449, 9.102], [0.717, 9.71, 16.229], [6.192, 1.723, 12.089], [3.694, 2.943, 22.089], [2.094, 6.924, 19.102], [8.937, 1.532, 21.604], [3.696, 1.571, 23.563], [1.946, 4.061, 21.787], [5.396, 8.559, 18.175], [0.195, 2.947, 22.084], [7.376, 2.732, 19.964], [5.526, 1.505, 19.395], [9.329, 5.093, 18.452], [5.442, 1.533, 21.603], [3.692, 6.831, 23.534], [4.354, 3.936, 16.304], [1.743, 4.06, 16.766], [6.865, 6.23, 17.522], [1.949, 9.318, 21.775], [5.487, 6.897, 19.415], [4.495, 0.096, 13.139], [7.194, 4.392, 23.608], [0.115, 7.732, 19.848], [3.691, 4.389, 23.609], [0.197, 8.201, 22.055], [5.442, 5.539, 23.173], [8.943, 4.058, 21.792], [8.928, 0.034, 17.736], [3.7, 9.627, 23.593], [8.947, 0.277, 23.181], [0.034, 9.167, 18.127], [5.442, 4.059, 21.797], [0.196, 4.391, 23.602], [7.197, 8.198, 22.059], [3.513, 3.939, 18.118], [0.193, 6.831, 23.527], [5.44, 6.786, 21.581], [0.8, 7.394, 17.446], [8.772, 6.679, 19.538], [5.451, 9.316, 21.778], [1.946, 6.791, 21.577], [0.083, 0.044, 19.731], [1.154, 6.401, 14.94], [7.191, 1.573, 23.564], [0.198, 9.629, 23.593], [0.196, 1.572, 23.554], [8.973, 1.301, 19.534], [3.698, 8.199, 22.057], [7.191, 6.831, 23.536], [7.37, 4.122, 18.392], [3.716, 7.906, 19.986], [8.927, 2.65, 17.932], [7.204, 0.201, 19.816], [8.938, 6.788, 21.578], [7.201, 9.628, 23.598], [7.08, 5.497, 19.88], [1.626, 4.956, 19.08], [0.182, 2.666, 19.94], [1.946, 5.539, 23.166], [1.324, 1.672, 17.728], [7.192, 2.945, 22.09], [3.98, 0.26, 18.939], [7.138, 9.484, 18.202], [8.944, 5.539, 23.168], [3.643, 6.843, 13.69], [7.26, 8.072, 19.9], [5.449, 0.277, 23.182], [1.95, 1.535, 21.602], [0.305, 3.702, 18.211], [8.946, 9.316, 21.776], [1.95, 0.277, 23.179], [5.828, 2.422, 14.631], [2.017, 0.891, 19.497], [2.006, 8.067, 15.87], [7.075, 3.625, 16.416], [4.075, 5.588, 18.945], [6.211, 7.061, 12.473], [1.613, 4.669, 15.151], [7.391, 0.397, 14.218], [5.935, 5.142, 14.567], [3.756, 9.24, 17.878], [1.093, 0.984, 16.032], [6.298, 0.741, 17.544], [3.533, 9.574, 16.068], [9.968, 6.149, 14.38], [3.328, 10.405, 14.452], [7.636, 8.784, 13.553], [3.526, 2.317, 12.128], [7.86, 1.496, 16.234], [10.238, 4.351, 14.845], [2.022, 9.458, 18.607], [2.312, 1.213, 14.887], [9.666, 7.671, 13.345], [5.068, 5.884, 13.294], [8.721, 7.926, 17.813]]}, "structure_after_r2SCAN": {"cell_angstrom": [10.5, 10.5, 29.0], "elements": "Si O Si Si Si O O Si O O Si O O O O O Si O Si O O O O Si O Si Si O O O O Si O O O Si Si Si O O O Si Si Si Si O Si O O O O O O Si O O Si O O O O O O O O O Si O O Si O O Hf Hf O O O O Hf O Hf O O O O O O O Hf O O O O Hf Hf O O O Hf Hf O O Hf Hf O O O Hf O O O O O O O Hf Hf O Hf O O O O O O O O Hf O Hf O Hf Hf O O Hf O Hf O Hf O Hf Hf O O O Al O O Al Al O O Al Al Y O Y O O O O Al O", "tags": "00010100000110000111010101100011010000111011011010101100001101001110101121222121112211121121222212212221221122112221221111221112121121122122111111111111111111111111", "positions_angstrom": [[4.517, 4.554, 6.382], [3.075, 4.313, 7.075], [4.161, 9.939, 6.399], [8.316, 8.863, 10.311], [8.043, 7.101, 6.465], [4.389, 0.531, 10.389], [4.951, 3.144, 5.725], [3.866, 0.668, 8.88], [1.1, 3.578, 8.742], [8.564, 9.489, 8.83], [5.426, 1.963, 6.742], [1.486, 7.501, 11.739], [8.321, 2.774, 13.541], [9.339, 2.092, 8.47], [1.422, 2.11, 6.635], [8.844, 5.83, 5.868], [1.598, 0.598, 7.215], [6.707, 8.482, 10.273], [4.695, 1.211, 11.828], [8.442, 9.707, 11.66], [9.036, 8.365, 6.526], [1.953, 4.309, 11.273], [6.899, 2.22, 7.308], [5.796, 3.908, 15.276], [2.257, 0.732, 8.694], [5.592, 7.491, 10.904], [10.393, 7.222, 11.852], [7.51, 6.721, 7.962], [4.508, 1.939, 8.096], [8.569, 0.456, 6.573], [2.681, 4.121, 13.748], [7.8, 7.118, 16.341], [5.689, 4.797, 7.489], [4.479, 4.921, 12.016], [2.621, 10.382, 6.18], [6.006, 6.187, 8.261], [9.541, 4.578, 6.584], [8.461, 1.982, 7.089], [0.332, 2.839, 12.733], [5.634, 6.24, 9.845], [9.452, 7.609, 10.587], [9.264, 9.726, 7.363], [3.241, 3.947, 12.259], [0.44, 4.101, 11.723], [1.624, 3.633, 7.189], [10.1, 1.698, 15.142], [9.878, 2.841, 14.017], [5.227, 0.574, 5.927], [4.054, 8.025, 11.265], [0.638, 4.596, 6.324], [3.455, 2.53, 19.496], [5.017, 7.252, 7.54], [10.338, 5.556, 12.331], [2.919, 7.914, 12.486], [9.304, 4.631, 8.217], [4.519, 5.859, 5.391], [5.155, 7.275, 5.914], [0.322, 10.137, 7.408], [7.232, 8.509, 15.72], [2.423, 9.099, 13.512], [6.736, 7.377, 5.53], [8.658, 6.31, 15.295], [4.384, 8.617, 5.492], [4.37, 9.854, 8.039], [3.257, 7.408, 17.152], [9.815, 3.718, 10.642], [6.959, 1.838, 13.324], [8.979, 3.137, 6.067], [5.516, 3.26, 18.284], [10.008, 3.449, 9.102], [0.761, 9.661, 15.977], [6.275, 1.734, 11.875], [3.747, 2.902, 21.826], [2.137, 6.881, 18.876], [8.99, 1.491, 21.34], [3.749, 1.53, 23.3], [2.0, 4.02, 21.523], [5.45, 8.529, 17.923], [0.248, 2.905, 21.821], [7.43, 2.68, 19.716], [5.568, 1.457, 19.139], [9.371, 5.051, 18.216], [5.496, 1.491, 21.34], [3.745, 6.789, 23.271], [4.426, 3.964, 16.102], [1.816, 3.98, 16.564], [6.853, 6.213, 17.32], [2.002, 9.276, 21.512], [5.536, 6.853, 19.15], [4.577, 0.176, 13.059], [7.248, 4.35, 23.344], [0.163, 7.69, 19.595], [3.744, 4.347, 23.346], [0.251, 8.16, 21.792], [5.496, 5.498, 22.91], [8.996, 4.017, 21.529], [8.961, -0.01, 17.481], [3.754, 9.586, 23.33], [9.001, 0.235, 22.918], [0.084, 9.128, 17.865], [5.496, 4.018, 21.534], [0.25, 4.35, 23.338], [7.25, 8.156, 21.796], [3.568, 3.911, 17.904], [0.247, 6.79, 23.264], [5.493, 6.745, 21.318], [0.862, 7.362, 17.204], [8.829, 6.638, 19.29], [5.505, 9.274, 21.515], [2.0, 6.749, 21.314], [0.123, -0.016, 19.492], [1.188, 6.343, 14.767], [7.245, 1.532, 23.301], [0.252, 9.587, 23.33], [0.25, 1.531, 23.291], [9.026, 1.248, 19.282], [3.752, 8.157, 21.793], [7.245, 6.79, 23.272], [7.421, 4.08, 18.18], [3.773, 7.901, 19.715], [8.973, 2.612, 17.697], [7.251, 0.159, 19.573], [8.992, 6.746, 21.314], [7.254, 9.586, 23.335], [7.138, 5.461, 19.648], [1.653, 4.926, 18.839], [0.239, 2.617, 19.689], [1.999, 5.498, 22.902], [1.308, 1.6, 17.501], [7.245, 2.903, 21.827], [4.02, 0.21, 18.717], [7.186, 9.44, 17.972], [8.997, 5.497, 22.904], [3.606, 6.963, 13.633], [7.317, 8.035, 19.642], [5.503, 0.235, 22.919], [2.004, 1.493, 21.338], [0.343, 3.66, 17.974], [9.0, 9.275, 21.512], [2.003, 0.236, 22.916], [5.893, 2.533, 14.354], [2.052, 0.839, 19.25], [2.09, 8.012, 15.641], [7.131, 3.623, 16.199], [4.106, 5.543, 18.774], [6.182, 7.179, 12.429], [1.657, 4.625, 14.978], [7.412, 0.447, 14.045], [5.98, 5.258, 14.449], [3.802, 9.18, 17.674], [1.112, 0.933, 15.816], [6.333, 0.707, 17.31], [3.585, 9.534, 15.863], [9.996, 6.091, 14.244], [3.367, 10.434, 14.308], [7.638, 8.825, 13.434], [3.655, 2.424, 11.939], [7.892, 1.481, 16.026], [10.298, 4.279, 14.709], [2.064, 9.417, 18.353], [2.367, 1.244, 14.736], [9.676, 7.653, 13.267], [5.046, 6.008, 13.236], [8.764, 7.872, 17.563]]}, "run_times": ["melt and quench of 2 cells with the learned potential PET-MAD, 64 runs (164 atoms): 2,008 to 5,995 s each on 4 vCPUs (AMD EPYC, Intel Xeon).", "r²SCAN relaxation, 128 runs (164 atoms): 88 to 833 s each on 16 vCPUs (AMD EPYC, Intel Xeon).", "HSE06 single point, 4 runs (164 atoms): 411 to 614 s each on 16 vCPUs (AMD EPYC)."]}